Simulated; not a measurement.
{"formula": "MgCdSi2As4", "space_group": "I-4", "property": "band gap's change with temperature", "method": {"name": "the non-adiabatic theory of Allen, Heine and Cardona, with r²SCAN's electrons and harmonic phonons from displaced atoms in a supercell", "program": "VASP 6.6.1, with our DFT code for the Born charges and the electronic permittivity; UPET 0.3.1 for the learned potentials; phonopy 4.13.0 to test the phonons; and our own scripts for the force constants, the longest polar waves and Fröhlich's estimate", "known_error": "In our tests on tetrahedral group IV, III–V and II–VI semiconductors, 12 slopes near 300 K were typically 12% off measurement, mostly too gentle, and 15 zero-point shifts 40% off (most against the values in Miglio et al., arXiv:2011.12765), mostly too large in size, but other crystals may err far more: in LiH the method missed nearly all of the gap's measured fall from 0 to 300 K."}, "notes": ["Each shift, and each change of the cell, is from the static crystal, whose atoms are at rest. A band edge's shift is positive upward in energy. The edges' wave vectors are the ground state's, and a real or warm crystal may order its valleys otherwise. Excitons, spin–orbit coupling and the phonons' anharmonicity are left out.", "The phonons were calculated in one supercell, of 64 atoms and with one wave vector for its electrons, and interpolated to a mesh of 14×14×14, with a correction for longer polar waves.", "The interpolation has the atoms' dipoles but not their quadrupoles, which overstates the piezoelectric coupling to sound, and can steepen the gap's fall by a few hundredths of a meV/K.", "Fröhlich's binding, αħω, is what the field of the polar phonons alone would give a carrier at its band edge, and is only for comparison. Its mass is the square of the mean of √m over directions and over the edge's bands, a polar phonon's energy from the edge.", "A band edge's k is in the reciprocal vectors of the cell that is given.", "The remaining notes are on the crystal's structure and ground state.", "The gap in r²SCAN is typically 20 to 30% too narrow, by our tests."], "caution": "Some of these results are doubtful; see the notes after them.", "structure": {"cell": {"a": 5.913, "c": 10.823}, "sites": [["Mg", "2a", 0, 0, 0], ["Cd", "2c", 0, 0.5, 0.25], ["Si", "2b", 0, 0, 0.5], ["Si", "2d", 0, 0.5, 0.75], ["As", "8g", 0.2114, 0.2535, 0.6229]], "relaxed_in": "r²SCAN", "starting_structure": "a calculated one from the Open Quantum Materials Database"}, "values": {"slope_at_300_K_meV_per_K": null, "zero_point_shift_meV": null, "shift_at_300_K_meV": null, "change_from_0_to_300_K_meV": null, "band_gap_at_300_K_in_r²SCAN_eV": null, "by_vibrations_at_a_fixed_lattice": {"slope_at_300_K_meV_per_K": -0.37, "zero_point_shift_meV": -63, "shift_at_300_K_meV": -139}, "valence_edge_at_a_fixed_lattice": {"at": "Γ", "slope_at_300_K_meV_per_K": 0.16, "zero_point_shift_meV": 28, "shift_at_300_K_meV": 60}, "conduction_edge_at_a_fixed_lattice": {"at": "a point near k = (0, 0, 0.11)", "slope_at_300_K_meV_per_K": -0.21, "zero_point_shift_meV": -35, "shift_at_300_K_meV": -79}, "frohlich_coupling": {"hole": 0.22, "electron": 0.19}, "frohlich_binding_meV": {"hole": 7, "electron": 6}, "frohlich_mass_m_e": {"hole": 0.32, "electron": 0.24}, "mean_electronic_permittivity": 9.9, "mean_static_permittivity": 12.2, "mean_polar_phonon_meV": 35, "mean_phonon_meV": 26, "rms_displacement_along_one_axis_pm": {"Mg": {"0 K": 6.1, "300 K": 11.5}, "Si": {"0 K": 4.9, "300 K": 8.9}, "As": {"0 K": 4.2, "300 K": 9.4}, "Cd": {"0 K": 4.5, "300 K": 12.0}}}, "ground_state": {"method": "r²SCAN", "program": "our DFT code", "energy_above_hull_meV_per_atom": 0, "band_gap_eV": 1.58, "magnetic_order": "none"}, "notes_on_the_results": {"notes": ["The thermal expansion is left out, since in the learned potential PET-OMAD, which relaxes the structure in place of DFT, some modes change so steeply with strain that the approximation fails by 300 K, as it does near a soft mode or in a very anharmonic crystal.", "Taken at face value it gives a mean linear coefficient of −1.7 × 10⁻⁶/K.", "Without the expansion there are no totals, and the values at a fixed lattice aren't those of a real crystal.", "Halving that mesh moves the shifts at 0 and 300 K by 4 and 1 meV, and the slope by 0.03 meV/K.", "The conduction edge's shift was taken 0.06 Å⁻¹ from it, at the nearest point that the sums' meshes hold, which makes it less sure.", "In VASP's runs for the vibrations, the gap between the wave vectors of the ground state's edges is 1.57 eV before any shift."]}, "run_times": {"this_property": ["Our DFT code, r²SCAN single point (8 atoms, 75 k-points): 8 s on 4 vCPUs (AMD EPYC).", "Our DFT code, r²SCAN DFPT permittivity and Born charges with their ground state (8 atoms, 75 k-points, 7×7×7 k-mesh for the density and further k-points of its own for the field's response): 52 s on 16 vCPUs (AMD EPYC).", "The learned potential PET-OMAD, relaxation, and quasi-harmonic phonons in supercells (8-atom unit cell): 2.5 min on 4 vCPUs (AMD EPYC).", "Our DFT code, r²SCAN single point with band energies, 2 runs (8 atoms, 4×4×4 k-mesh): 9 s (bands at 1 k-point) and 9 s (bands at 5 k-points) on 4 vCPUs (AMD EPYC)."]}}